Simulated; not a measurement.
{"formula": "Rh2Cd5", "space_group": "Pbam", "property": "plasma frequency and Fermi velocity", "method": {"name": "r²SCAN", "program": "The DFT code and BoltzTraP2 26.3.1", "known_error": "In our tests on 28 metals, its plasma frequencies missed the measured ones by 13% in the median and were mostly too high, most of all in the magnets Fe and FeSn, at 1.7 and 2.6 times the measured."}, "notes": ["BoltzTraP2 interpolated the bands from 150 irreducible k-points. The sums over the Fermi surface are at 300 K, without spin–orbit coupling. The plasma frequency is Drude's, unscreened. All electrons are taken to have one mean free path λ, which isn't calculated. Correlations that make electrons heavier are left out."], "values": {"plasma_frequency_eV": 3.93, "rms_fermi_velocity_1e5_m_per_s": 5.26, "resistivity_times_mean_free_path_1e-16_ohm_m2": 19.4, "lowest_plasma_frequency_eV": 2.42, "highest_plasma_frequency_eV": 5.53, "resistivity_times_mean_free_path_along_best_axis_1e-16_ohm_m2": 11.1, "resistivity_times_mean_free_path_along_worst_axis_1e-16_ohm_m2": 37.4}, "structure": {"cell": {"a": 5.663, "b": 10.686, "c": 4.368}, "sites": [["Rh", "4g", 0.1419, 0.1444, 0], ["Cd", "2b", 0, 0, 0.5], ["Cd", "4g", 0.1637, 0.4024, 0], ["Cd", "4h", 0.1041, 0.7244, 0.5]], "relaxed_in": "r²SCAN", "starting_structure": "a calculated one from the Materials Cloud three-dimensional crystals database, as copied in the data set Massive Atomic Diversity"}, "ground_state": {"method": "r²SCAN", "program": "dft", "energy_above_hull_meV_per_atom": 0, "magnetic_order": "none"}, "notes_on_the_results": {"notes": ["The plasma frequency is 5.53 eV along c, 3.14 along b and 2.42 along a, with a root mean square of 3.93. On their own k-mesh, these sums have 0.40 states per eV and atom at the Fermi level.", "The resistivity times λ is 11.1 × 10⁻¹⁶ Ω m² along c, 26.6 along b and 37.4 along a, with a harmonic mean of 19.4."]}, "run_times": {"this_property": ["r²SCAN single point with band energies, 3 runs (14 atoms, 168 k-points): from 13 s (bands at 64 k-points) to 40 s (bands at 320 k-points) on 16 vCPUs (AMD EPYC), summing to 72 s.", "BoltzTraP2, band interpolation and Boltzmann transport, 2 runs (14 atoms, 6 bands): 3 s (64 irreducible k-points) and 3 s (150 irreducible k-points) on 4 vCPUs (AMD EPYC).", "Together these used 20 vCPU-minutes."]}}